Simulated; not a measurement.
{"formula": "Y8AuSb3Te4", "space_group": "R-3m", "property": "Mössbauer parameters", "of": {"nucleus": "197Au"}, "method": {"name": "r²SCAN+rVV10", "program": "dft", "known_error": "Those of linear gold(I) were 11 to 38% too small, and those of square-planar gold(III) up to 1.9 mm/s off, most of all where the measured one is near zero. These runs use the DFT code's usual PAW data, as the ground state did."}, "notes": ["The hyperfine field rests on the calculated magnetic order, leaves out its orbital and dipolar parts, which can be as large, and isn't given as a value. It has hardly been tested at this nucleus, and may be several times off.", "Spin–orbit coupling is left out, which can move the gradients at and beside Au, Sb and Te. In our tests it moved some heavy elements' by next to nothing, and Bi's in Bi₂Se₃ by over half.", "The gradients are those of the magnetic state, whose order, uneven filling of the orbitals or slight distortion can give a site a gradient or an asymmetry that the structure's symmetry forbids.", "The line was fitted to shifts from −1.47 to +2.45 mm/s, so one outside that range may be further off."], "caution": "The crystal's structure or ground state is in some doubt; see the notes after the results.", "values": {"sites": {"Au": {"isomer_shift_mm_per_s": null, "quadrupole_splitting_mm_per_s": -1.47, "Vzz_1e21_V_per_m2": -13.9, "asymmetry": 0, "Vzz_axis": "along c", "contact_hyperfine_field_T": null}}}, "structure": {"cell": {"a": 8.66, "c": 21.439}, "sites": [["Y", "6c", 0, 0, 0.254], ["Y", "18h", 0.1602, 0.8398, 0.0775], ["Au", "3a", 0, 0, 0], ["Sb", "9e", 0.5, 0, 0], ["Te", "3b", 0, 0, 0.5], ["Te", "9d", 0.5, 0, 0.5]], "relaxed_in": "r²SCAN+rVV10", "starting_structure": "a calculated one from the Alexandria database"}, "ground_state": {"method": "r²SCAN+rVV10", "program": "dft", "energy_above_hull_meV_per_atom": 27, "magnetic_order": "ferromagnetic", "kind_of_order_is_decided_in_this_method": false}, "notes_on_the_results": {"notes": ["The parameters are for atoms at rest. Velocities are for the γ ray of 77.3 keV. The splitting has the sign of eQVzz, for the ground level's tabulated quadrupole moment Q of +547 mb (Stone, IAEA, INDC(NDS)-0833, 2021).", "At Au the isomer shift comes out as +7.66 mm/s.", "At Au the calculation gives a contact hyperfine field of −41.1 T, counted as positive along the crystal's net spin moment.", "By Löwdin's projections in the DFT code, Au's d orbitals hold 9.53 electrons, and dxy + dx²−y² − (dxz + dyz)/2 − dz² is 0.00, with z along the axis of Vzz. These counts move charge from anions to cations, so they compare only between sites with like neighbours, and to about 0.03 electron. A positive imbalance makes Vzz more positive, but uneven p orbitals, which aren't counted, often outweigh it.", "The isomer shift is against a source in Pt, from the density at the nucleus by a straight line that is fitted to the measured shifts of 12 sites. It misses those by nearly a fifth of their range, so the shift isn't given as a value.", "The remaining notes are on the crystal's structure and ground state.", "The magnetic order is undecided, since the lowest states are too close to rank with confidence. DFT often gives a metal weak moments that the real one lacks, so this one's may not be real."]}, "run_times": {"this_property": ["r²SCAN+rVV10 single point with electric field gradients (16 atoms, 432 k-points, spin-polarised): 2.1 min on 16 vCPUs (Intel Xeon).", "r²SCAN+rVV10 single point with electric field gradients on a coarser k-mesh as a check (16 atoms, 6×6×6 k-mesh, spin-polarised): 4.4 min on 4 vCPUs (Intel Xeon).", "r²SCAN+rVV10 single point (16 atoms, 8×8×8 k-mesh, spin-polarised): 3.1 min on 16 vCPUs (Intel Xeon).", "Together these used 1.7 vCPU-hours."]}}